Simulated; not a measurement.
{"material": "amorphous SiO₂/largely crystalline HfO₂ with an oxide layer of Tc, at 10.9×10¹⁴ cations/cm²", "family": "thinner and thicker dipole layers between amorphous silica and largely crystalline hafnia", "design": {"dopant": "Tc", "codopant": null, "share": 50, "cations": 12}, "added_cations_1e14_per_cm2": {"Tc": 10.88}, "method": "Learned potentials made this structure. NEP89 quenched the two films, and PET-MAD relaxed them, and then, with every mass set to 25 u, melted the middle of the stack at 5000 K, held it at 3200 K for 4.5 ps, cooled it to 1400 K in 9 ps and then to 100 K, and relaxed it. r²SCAN at 500 eV (PAW, Γ point, dipole correction) then relaxed it for up to 12 steps, towards 0.12 eV/Å. Atoms tagged 0 stayed where the potentials put them, and those tagged 2 moved as one body. The undoped stacks' and crystalline oxides' values were calculated beforehand in the DFT code, with the same PAW files. A threshold shift is the vacuum step of a blank, which is the same stack with a layer of HfO₂, less this stack's. In trials with Tc alone, at eight cations a cell, no chain of bonds joined the silica to the hafnia in 8 of 11 cells. The shift of such a cell is that of two separate faces with the oxide between them, and not of a bonded gate stack. The blank's layer has as many cations as this one. What HSE06 adds to the blank is taken from a blank with eight. No cell was tested for whether bonds still join the silica to the hafnia.", "check_against_measurements": "At this dose the method failed its check. With La, Al and Y, mean shifts from the blank were 0.37 V off, where predicting no shift gives 0.29, though the three came out in the measured order. From the stack with no layer, which wasn't the check's zero, they were 0.20 V off. The measured values were interpolated or scaled from other doses, and the other elements and quantities are unchecked at this one. No measured shift was compared for Tc.", "limits": "There is no silicon channel, gate metal or fixed charge, and the layer was put at the interface by hand. The potentials have no explicit long-range electrostatics. PET-MAD's energies favour large dipoles more than r²SCAN's do, so it probably exaggerates differences between layers. The slab's free faces can set its gap. The melt's height is fixed by an assumed volume for each oxide, which the added thickness mostly repeats.", "note": "This is one small glass. Its step scatters from glass to glass by 0.6 to 1.2 V, depending on the layer, so only the mean of many is a prediction. A state's shares are as the DFT code divides it among the atoms, and another division would give other shares.", "zero_of_the_shifts": "The blank only adds HfO₂ to HfO₂, which should shift nothing, yet its vacuum step lies 0.41 ± 0.05 V from that of the stack with no layer, for an unknown cause. So the zero of these shifts is unsure by about that much, and those from the blank were mostly more negative than the measured ones.", "left_out_of_the_mean_because": "the gap was under 0.2 eV", "r2SCAN": {"vacuum_step_hafnia_less_silica_eV": -1.585, "slab_gap_eV": 0.004, "highest_filled_state_shares": {"O": 0.97, "Si": 0.01, "Hf": 0.0, "Tc": 0.01}, "lowest_empty_state_shares": {"O": 0.42, "Si": 0.0, "Hf": 0.01, "Tc": 0.57}, "threshold_shift_V": -0.502, "largest_force_left_eV_per_angstrom": 0.568, "dopants": {"Tc": {"effective_coordination_number": 3.86, "oxygen_bond_angstrom": 1.733, "share_of_its_oxygens_on_Si": 0.02, "share_of_its_oxygens_on_Hf": 0.43}}, "Si_O_Si_bridges": 47, "oxygens_on_one_Si": 3, "O_O_bonds": 1}, "structure_from_the_learned_potentials": {"cell_angstrom": [10.5, 10.5, 35.0], "elements": "O O Si O Si O O O O O Si Si O O O O O O O Si O O Si O O O O O Si O O O O Si O Si O Si O O Si O O O Si O O O Si O Si Si Si Si Si O O O O O O O O O Si Si Si Si O Si O Si O O O Hf O O O O O O O Hf Hf O O O O O Hf Hf O O O O O O Hf Hf O O Hf O Hf O O Hf Hf O Hf Hf O O Hf O Hf O O Hf O O O O O O Hf O Hf O O Hf O O O Hf O Hf Hf O O Hf Hf O O Tc Tc O O O O O O O O O O O O Tc O O O O O O O Tc Tc O O Tc Tc O O O O O Tc O O O Tc O O O O Tc O O O O O Tc Tc O O O", "tags": "111011001000011111000100110010101011101010011011010000000011000001111111212212121112222111212211112111111221122112221222212122221122111211222112111111111111111111111111111111111111111111111111111111", "positions_angstrom": [[2.041, 3.517, 11.628], [10.229, 4.693, 9.352], [1.998, 0.572, 9.328], [2.556, 7.418, 8.532], [1.192, 2.155, 11.65], [7.643, 1.639, 12.756], [2.048, 0.667, 7.705], [3.734, 3.728, 5.771], [1.502, 9.57, 9.668], [0.396, 8.59, 7.487], [4.088, 7.032, 8.182], [5.14, 9.681, 6.652], [4.251, 5.845, 7.094], [2.174, 1.13, 12.412], [5.19, 7.582, 12.094], [8.335, 4.042, 12.18], [0.115, 7.372, 9.658], [4.828, 8.745, 14.391], [7.866, 5.01, 7.382], [4.957, 4.532, 6.456], [5.914, 10.472, 7.854], [8.291, 10.492, 8.98], [1.022, 4.642, 8.345], [4.654, 8.32, 7.392], [6.584, 1.255, 10.396], [5.982, 9.089, 9.932], [7.579, 8.41, 7.683], [7.849, 2.363, 8.122], [8.821, 2.512, 12.062], [9.134, 9.117, 5.61], [10.347, 2.291, 12.552], [1.551, 3.405, 7.433], [7.211, 4.196, 9.749], [1.189, 8.236, 8.835], [7.202, 8.463, 10.23], [2.144, 4.995, 11.041], [6.111, 5.379, 11.625], [7.139, 3.821, 8.202], [4.856, 1.56, 12.238], [9.204, 5.132, 5.239], [5.058, 8.993, 12.784], [6.347, 9.361, 5.577], [3.873, 10.435, 5.979], [2.237, 4.929, 9.396], [4.901, 6.333, 11.152], [7.524, 7.031, 5.496], [8.625, 6.175, 10.849], [1.022, 1.638, 10.09], [2.306, 0.413, 6.121], [3.432, 0.782, 10.087], [7.704, 5.474, 5.834], [7.001, 9.549, 8.677], [0.225, 5.644, 5.627], [2.143, 3.384, 5.891], [7.676, 8.526, 6.058], [5.615, 3.677, 7.673], [6.231, 4.824, 5.427], [2.024, 1.841, 5.388], [4.871, 6.626, 9.546], [8.978, 2.106, 10.501], [0.423, 7.21, 5.171], [0.58, 5.734, 7.221], [1.295, 9.807, 5.456], [1.266, 4.502, 5.062], [0.193, 8.676, 5.896], [7.565, 4.972, 11.109], [10.147, 6.014, 10.361], [7.93, 1.471, 9.48], [0.78, 5.755, 11.501], [6.369, 0.99, 11.996], [3.737, 9.672, 12.181], [3.565, 0.704, 11.721], [9.214, 6.751, 28.103], [8.354, 0.59, 17.73], [7.465, 9.504, 29.876], [5.717, 8.215, 29.497], [3.789, 0.284, 26.064], [2.219, 4.231, 27.913], [8.845, 8.606, 22.481], [3.968, 1.821, 29.935], [2.06, 7.612, 25.347], [4.637, 8.236, 25.758], [3.992, 0.276, 22.296], [9.221, 2.973, 29.501], [0.466, 0.387, 28.402], [5.722, 4.223, 27.916], [0.47, 1.821, 29.93], [4.019, 2.992, 25.523], [0.466, 5.27, 26.264], [7.571, 1.055, 22.341], [9.215, 8.216, 29.495], [10.417, 3.93, 19.532], [3.962, 9.506, 29.871], [7.466, 7.064, 29.923], [6.385, 5.379, 18.529], [0.629, 0.098, 26.201], [3.953, 5.434, 26.267], [9.615, 6.365, 24.328], [7.466, 5.632, 28.397], [5.793, 4.249, 25.768], [7.521, 5.341, 26.214], [7.82, 5.705, 22.47], [2.25, 9.445, 25.874], [5.642, 1.203, 23.9], [2.118, 4.003, 25.835], [3.964, 7.066, 29.923], [3.966, 4.261, 29.869], [0.24, 1.384, 24.688], [7.494, 1.674, 24.632], [0.462, 9.507, 29.867], [3.965, 5.634, 28.397], [5.546, 1.571, 21.847], [6.468, 3.407, 21.446], [7.47, 1.819, 29.938], [3.967, 0.387, 28.409], [0.468, 4.262, 29.864], [2.355, 3.837, 22.451], [5.72, 9.474, 27.918], [2.217, 6.754, 28.099], [5.721, 2.97, 29.503], [2.219, 1.502, 28.115], [0.037, 0.863, 22.487], [5.716, 6.748, 28.106], [1.491, 2.075, 19.007], [2.214, 9.477, 27.913], [9.219, 4.226, 27.913], [2.219, 2.973, 29.499], [5.72, 1.498, 28.122], [3.698, 1.372, 24.327], [6.465, 9.124, 24.059], [9.217, 1.502, 28.117], [7.468, 0.385, 28.41], [7.378, 2.822, 26.212], [7.422, 7.936, 26.212], [5.101, 6.726, 16.395], [2.215, 8.218, 29.492], [9.248, 2.825, 24.338], [3.616, 6.691, 24.572], [0.466, 5.636, 28.391], [7.471, 4.26, 29.871], [9.21, 9.477, 27.916], [9.23, 4.244, 25.862], [2.658, 9.328, 22.235], [0.467, 7.066, 29.919], [0.493, 2.785, 26.125], [3.16, 2.457, 18.958], [7.702, 6.352, 18.906], [3.266, 3.869, 19.923], [1.074, 1.744, 15.765], [8.271, 7.099, 17.51], [1.402, 10.162, 20.669], [1.888, 2.531, 24.016], [1.263, 5.543, 19.116], [6.612, 3.554, 23.959], [7.237, 7.529, 20.03], [6.506, 0.534, 20.01], [0.322, 10.056, 18.068], [5.318, 5.76, 21.556], [4.468, 9.026, 20.278], [0.047, 9.648, 19.659], [0.619, 4.301, 14.866], [3.968, 6.335, 19.02], [8.947, 2.469, 19.744], [2.357, 5.09, 24.076], [2.249, 7.908, 20.367], [10.371, 3.622, 17.558], [2.79, 8.181, 16.403], [9.946, 7.184, 22.866], [6.267, 9.026, 25.73], [3.231, 6.316, 14.45], [5.947, 9.389, 17.971], [7.71, 1.486, 18.973], [3.96, 7.472, 15.415], [8.993, 2.589, 15.263], [4.059, 2.843, 22.504], [6.663, 2.558, 18.228], [10.192, 8.006, 19.762], [4.374, 1.447, 19.913], [2.604, 6.28, 19.972], [2.78, 5.681, 21.605], [10.345, 6.066, 21.678], [8.949, 5.239, 19.622], [9.052, 10.48, 22.404], [8.993, 0.23, 24.368], [9.101, 10.464, 20.351], [3.696, 7.913, 22.998], [5.396, 5.568, 24.092], [0.018, 3.057, 15.822], [0.852, 3.517, 21.239], [0.866, 8.207, 22.962], [3.492, 10.458, 18.134], [2.112, 10.381, 24.001], [3.628, 2.85, 17.407], [4.887, 10.114, 19.049], [6.359, 4.867, 22.526], [3.48, 5.696, 11.564], [6.975, 0.172, 26.137], [6.329, 9.963, 12.565]]}, "structure_after_r2SCAN": {"cell_angstrom": [10.5, 10.5, 35.0], "elements": "O O Si O Si O O O O O Si Si O O O O O O O Si O O Si O O O O O Si O O O O Si O Si O Si O O Si O O O Si O O O Si O Si Si Si Si Si O O O O O O O O O Si Si Si Si O Si O Si O O O Hf O O O O O O O Hf Hf O O O O O Hf Hf O O O O O O Hf Hf O O Hf O Hf O O Hf Hf O Hf Hf O O Hf O Hf O O Hf O O O O O O Hf O Hf O O Hf O O O Hf O Hf Hf O O Hf Hf O O Tc Tc O O O O O O O O O O O O Tc O O O O O O O Tc Tc O O Tc Tc O O O O O Tc O O O Tc O O O O Tc O O O O O Tc Tc O O O", "tags": "111011001000011111000100110010101011101010011011010000000011000001111111212212121112222111212211112111111221122112221222212122221122111211222112111111111111111111111111111111111111111111111111111111", "positions_angstrom": [[2.104, 3.521, 11.629], [10.223, 4.677, 9.345], [2.022, 0.557, 9.334], [2.556, 7.418, 8.532], [1.232, 2.174, 11.644], [7.671, 1.65, 12.746], [2.048, 0.667, 7.705], [3.734, 3.728, 5.771], [1.489, 9.569, 9.674], [0.396, 8.59, 7.487], [4.088, 7.032, 8.182], [5.14, 9.681, 6.652], [4.251, 5.845, 7.094], [2.184, 1.137, 12.425], [5.194, 7.59, 12.13], [8.332, 4.051, 12.165], [0.131, 7.357, 9.661], [5.11, 8.776, 14.471], [7.866, 5.01, 7.382], [4.957, 4.532, 6.456], [5.914, 10.472, 7.854], [8.287, 10.473, 9.029], [1.022, 4.642, 8.345], [4.654, 8.32, 7.392], [6.585, 1.275, 10.387], [5.999, 9.067, 9.954], [7.579, 8.41, 7.683], [7.849, 2.363, 8.122], [8.845, 2.531, 12.047], [9.134, 9.117, 5.61], [10.376, 2.34, 12.526], [1.551, 3.405, 7.433], [7.198, 4.192, 9.75], [1.189, 8.236, 8.835], [7.166, 8.394, 10.241], [2.144, 5.004, 11.043], [6.099, 5.387, 11.618], [7.139, 3.821, 8.202], [4.879, 1.548, 12.253], [9.204, 5.132, 5.239], [5.134, 8.996, 12.835], [6.347, 9.361, 5.577], [3.873, 10.435, 5.979], [2.231, 4.939, 9.4], [4.89, 6.354, 11.165], [7.524, 7.031, 5.496], [8.612, 6.178, 10.82], [1.071, 1.652, 10.088], [2.306, 0.413, 6.121], [3.451, 0.694, 10.134], [7.704, 5.474, 5.834], [7.001, 9.549, 8.677], [0.225, 5.644, 5.627], [2.143, 3.384, 5.891], [7.676, 8.526, 6.058], [5.615, 3.677, 7.673], [6.231, 4.824, 5.427], [2.024, 1.841, 5.388], [4.876, 6.66, 9.559], [8.99, 2.112, 10.49], [0.423, 7.21, 5.171], [0.58, 5.734, 7.221], [1.295, 9.807, 5.456], [1.266, 4.502, 5.062], [0.193, 8.676, 5.896], [7.554, 4.981, 11.099], [10.14, 6.001, 10.348], [7.938, 1.474, 9.477], [0.753, 5.715, 11.5], [6.393, 1.005, 11.986], [3.77, 9.688, 12.359], [3.58, 0.677, 11.772], [9.895, 6.394, 28.03], [8.987, 0.353, 17.646], [8.146, 9.147, 29.804], [6.398, 7.858, 29.424], [4.527, -0.027, 26.011], [2.9, 3.875, 27.84], [9.482, 8.44, 22.056], [4.649, 1.464, 29.862], [2.71, 7.313, 25.186], [5.239, 7.926, 25.729], [4.66, 0.151, 22.174], [9.902, 2.616, 29.428], [1.147, 0.031, 28.329], [6.403, 3.866, 27.843], [1.151, 1.465, 29.857], [4.709, 2.681, 25.48], [1.098, 4.904, 26.13], [8.307, 0.87, 22.244], [9.896, 7.859, 29.422], [11.016, 3.834, 19.486], [4.643, 9.149, 29.798], [8.147, 6.707, 29.85], [7.112, 5.124, 18.509], [1.329, -0.266, 26.115], [4.621, 5.131, 26.177], [10.329, 6.819, 24.377], [8.147, 5.276, 28.324], [6.456, 3.925, 25.699], [8.219, 4.968, 26.123], [8.728, 5.234, 22.768], [2.979, 9.122, 25.786], [6.364, 0.842, 23.777], [2.773, 3.692, 25.753], [4.644, 6.709, 29.85], [4.647, 3.904, 29.796], [0.985, 1.028, 24.618], [8.184, 1.312, 24.575], [1.143, 9.15, 29.794], [4.646, 5.278, 28.324], [6.216, 1.419, 21.755], [7.19, 3.257, 21.383], [8.151, 1.462, 29.865], [4.648, 0.031, 28.336], [1.149, 3.905, 29.791], [3.037, 3.562, 22.402], [6.401, 9.117, 27.845], [2.898, 6.397, 28.026], [6.402, 2.613, 29.43], [2.9, 1.145, 28.042], [0.814, 0.622, 22.334], [6.397, 6.391, 28.034], [1.964, 2.282, 18.739], [2.895, 9.121, 27.84], [9.9, 3.87, 27.84], [2.9, 2.616, 29.426], [6.4, 1.142, 28.048], [4.433, 1.078, 24.276], [7.106, 8.727, 24.02], [9.898, 1.145, 28.044], [8.149, 0.028, 28.337], [8.086, 2.444, 26.161], [8.008, 7.558, 26.196], [6.113, 6.889, 16.4], [2.896, 7.861, 29.419], [9.944, 2.436, 24.278], [4.286, 6.401, 24.482], [1.146, 5.28, 28.318], [8.152, 3.903, 29.798], [9.891, 9.12, 27.843], [9.88, 3.79, 25.835], [3.483, 9.088, 22.038], [1.148, 6.709, 29.846], [1.199, 2.397, 26.071], [3.693, 2.357, 18.616], [8.428, 6.152, 18.713], [4.008, 3.632, 19.76], [1.315, 2.019, 15.635], [9.098, 6.527, 17.218], [2.226, 9.96, 20.364], [2.586, 2.248, 23.951], [2.033, 5.335, 19.12], [7.272, 3.19, 23.927], [7.931, 7.592, 19.479], [7.229, 0.391, 19.958], [1.102, 10.198, 17.796], [6.44, 5.787, 21.568], [4.896, 9.041, 20.108], [0.866, 9.583, 19.324], [0.848, 4.598, 14.783], [4.694, 6.243, 18.992], [9.534, 2.36, 19.604], [3.034, 4.805, 24.0], [2.913, 7.518, 20.56], [10.726, 3.864, 17.494], [3.828, 8.271, 17.033], [10.688, 7.31, 22.822], [6.902, 8.682, 25.687], [3.781, 6.306, 15.116], [6.318, 9.821, 17.665], [8.331, 1.325, 18.827], [4.694, 7.536, 15.771], [9.215, 2.898, 15.281], [4.79, 2.651, 22.491], [7.265, 2.335, 18.036], [11.125, 7.926, 19.216], [5.115, 1.464, 19.76], [3.402, 5.969, 20.002], [3.836, 5.311, 21.57], [11.089, 5.977, 21.881], [9.637, 5.246, 19.75], [9.79, 10.376, 22.217], [9.729, -0.133, 24.185], [9.956, 10.324, 20.145], [4.435, 7.711, 22.954], [6.102, 5.27, 24.035], [0.279, 3.343, 15.746], [1.525, 3.395, 21.168], [1.587, 8.332, 22.797], [3.836, 10.899, 18.114], [2.878, 10.145, 23.954], [4.134, 2.988, 17.145], [5.294, 10.226, 18.925], [7.173, 4.635, 22.547], [3.454, 5.755, 11.573], [7.704, -0.195, 26.061], [6.387, 9.956, 12.489]]}, "run_times": ["melt and quench of 2 cells with the learned potential PET-MAD, 64 runs (198 atoms): 2,517 to 8,341 s each on 4 vCPUs (AMD EPYC, Intel Xeon).", "r²SCAN relaxation, 91 runs (198 atoms): 390 to 1,770 s each on 16 vCPUs (AMD EPYC, Intel Xeon).", "HSE06 single point (198 atoms): 1,706 s on 16 vCPUs (AMD EPYC).", "r²SCAN relaxation, 2 runs (198 atoms): 1,779 to 1,845 s each on 16 vCPUs (AMD EPYC, Intel Xeon)."]}